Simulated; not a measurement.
{"formula": "Ba2Sn8Bi", "space_group": "P-1", "property": "plasma frequency and Fermi velocity", "method": {"name": "r²SCAN", "program": "The DFT code and BoltzTraP2 26.3.1", "known_error": "In our tests on 28 metals, its plasma frequencies missed the measured ones by 13% in the median and were mostly too high, most of all in the magnets Fe and FeSn, at 1.7 and 2.6 times the measured."}, "notes": ["BoltzTraP2 interpolated the bands from 6926 irreducible k-points. The sums over the Fermi surface are at 300 K, without spin–orbit coupling. The plasma frequency is Drude's, unscreened. All electrons are taken to have one mean free path λ, which isn't calculated. Correlations that make electrons heavier are left out.", "The remaining notes are on the crystal's structure and ground state.", "r²SCAN puts grey tin, the reference for Sn, about 0.1 eV per atom too far below white tin, the metal (against the real difference in Mehl et al., arXiv:2010.07168). So a metal's formation energy can be about 0.1 eV too high for each Sn atom, as our fit to measured intermetallics also finds, with a wide scatter. That changes its energy above the hull only where elemental Sn is a competing phase."], "structure": {"cell": {"a": 6.755, "b": 6.798, "c": 9.153, "alpha": 70.76, "beta": 76.69, "gamma": 61.29}, "sites": [["Ba", "2i", 0.2464, 0.5703, 0.3475], ["Sn", "2i", 0.0095, 0.7374, 0.758], ["Sn", "2i", 0.2875, 0.9716, 0.5047], ["Sn", "2i", 0.3294, 0.2127, 0.7633], ["Sn", "2i", 0.4405, 0.2989, 0.0297], ["Bi", "1a", 0, 0, 0]], "relaxed_in": "r²SCAN", "starting_structure": "a calculated one from the Alexandria database"}, "values": {"plasma_frequency_eV": 3.28, "rms_fermi_velocity_1e5_m_per_s": 5.55, "resistivity_times_mean_free_path_1e-16_ohm_m2": 27.7, "lowest_plasma_frequency_eV": 2.73, "highest_plasma_frequency_eV": 3.98, "resistivity_times_mean_free_path_along_best_axis_1e-16_ohm_m2": 20.1, "resistivity_times_mean_free_path_along_worst_axis_1e-16_ohm_m2": 38.7}, "ground_state": {"method": "r²SCAN", "program": "dft", "energy_above_hull_meV_per_atom": 105, "magnetic_order": "none"}, "notes_on_the_results": {"notes": ["The plasma frequency is 3.98 eV at 23° from the normal to the bc plane, 3.00 at 18° from [111] and 2.73 at 18° from [01−1], with a root mean square of 3.28. On their own k-mesh, these sums have 0.42 states per eV and atom at the Fermi level.", "The resistivity times λ is 20.1 × 10⁻¹⁶ Ω m² at 20° from the normal to the bc plane, 30.6 at 16° from [111] and 38.7 at 17° from [01−1], with a harmonic mean of 27.7."]}, "run_times": {"this_property": ["r²SCAN single point with band energies, 11 runs (11 atoms, 144 k-points): from 13 s (bands at 123 k-points) to 3.2 min (bands at 2,347 k-points) on 16 vCPUs, summing to 16 min.", "BoltzTraP2, band interpolation and Boltzmann transport, 4 runs (11 atoms, 5 bands): from 2 s (123 irreducible k-points) to 21 s (2,347 irreducible k-points) on 4 vCPUs (AMD EPYC), summing to 33 s.", "BoltzTraP2, band interpolation and Boltzmann transport (11 atoms, 5 bands, 6,926 irreducible k-points): 1.8 min on 32 vCPUs (AMD EPYC).", "Together these used 5.2 vCPU-hours."]}}